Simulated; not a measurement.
{"formula": "Rb3Na2GaF9", "space_group": "P-3m1", "property": "electric field gradients and quadrupole couplings", "method": {"name": "r²SCAN", "program": "dft", "known_error": "In our tests on 74 crystals, none a known magnet or with a U, 83 quadrupole couplings lay typically 10% from the measured ones, but small ones can be far off, and in four salts with nearly degenerate d orbitals Fe's Mössbauer splittings were mostly 1.6 to 3 times too large."}, "notes": ["The gradients are for atoms at rest. Vzz is the tensor's principal value of largest size. A coupling is the size of eQVzz/h, for the isotope's tabulated quadrupole moment Q (Stone, IAEA, INDC(NDS)-0833, 2021). A site's number counts its element's sites in the structure's order.", "The gradients are those of the magnetic state, whose order, uneven filling of the orbitals or slight distortion can give a site a gradient or an asymmetry that the structure's symmetry forbids. Where it makes a site's atoms differ, the largest is given. An NQR line leaves out the hyperfine field of that order, which would split it.", "The remaining notes are on the crystal's structure and ground state.", "r²SCAN can give a metal moments that are too large, or that the real one lacks, and can choose the wrong order."], "caution": "Some of these results are doubtful; see the notes after them.", "structure": {"cell": {"a": 5.918, "c": 7.549}, "sites": [["Rb", "1a", 0, 0, 0], ["Rb", "2d", "1/3", "2/3", 0.3288], ["Na", "2d", "1/3", "2/3", 0.8057], ["Ga", "1b", 0, 0, 0.5], ["F", "3e", 0.5, 0, 0], ["F", "6i", 0.1512, 0.8488, 0.6452]], "relaxed_in": "r²SCAN", "starting_structure": "a calculated one from the Alexandria database"}, "values": {"sites": {"Rb1": {"Vzz_1e21_V_per_m2": 1.36, "asymmetry": 0.0, "isotope": "87Rb", "quadrupole_coupling_size_MHz": 4.38, "highest_NQR_line_MHz": 2.19}, "Rb2": {"Vzz_1e21_V_per_m2": 0.84, "asymmetry": 0.0, "isotope": "87Rb", "quadrupole_coupling_size_MHz": 2.7, "highest_NQR_line_MHz": 1.35}, "Na": {"Vzz_1e21_V_per_m2": -0.23, "asymmetry": 0.0, "isotope": "23Na", "quadrupole_coupling_size_MHz": 0.59, "highest_NQR_line_MHz": 0.295}, "Ga": {"Vzz_1e21_V_per_m2": 0.0}, "F1": {"Vzz_1e21_V_per_m2": 15.3, "asymmetry": 0.1}, "F2": {"Vzz_1e21_V_per_m2": 8.33, "asymmetry": 0.01}}}, "ground_state": {"method": "r²SCAN", "program": "dft", "energy_above_hull_meV_per_atom": 36, "magnetic_order": "ferromagnetic", "kind_of_order_is_decided_in_this_method": false}, "notes_on_the_results": {"notes": ["At Ga, Vzz is under 0.005 in size, and is counted as zero.", "At Rb1, Rb2, Na, F1 and F2, a coarser mesh of k-points may change the gradient by up to a quarter, or by 0.04 × 10²¹ V/m² where it is small.", "The remaining notes are on the crystal's structure and ground state.", "The magnetic order is undecided, since the lowest states are too close to rank with confidence.", "The ground state's Fermi level lies about 0.2 eV below a gap of about 7.2 eV, with 1 hole between them for every 15 atoms. The crystal's carriers and moments are those of holes in its anions' p bands. A functional without exact exchange spreads such holes too far, and so can a hybrid on the same symmetric structure. A real crystal would probably trap them, on single anions or in bonds between two, and not be a magnetic metal."]}, "run_times": {"this_property": ["r²SCAN single point with electric field gradients, 2 runs (15 atoms, spin-polarised): 36 s (525 k-points) and 52 s (972 k-points) on 16 vCPUs (Intel Xeon)."]}}